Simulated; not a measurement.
{"formula": "CoPd2O6", "space_group": "P-31m", "property": "effective masses", "method": {"name": "r²SCAN+U+rVV10 without spin–orbit coupling or phonons, as the bare bands' conductivity masses, averaged over each edge's carriers at 300 K", "program": "The DFT code and BoltzTraP2 26.3.1"}, "notes": ["A carrier's mass is the harmonic mean over directions.", "The distance to the next band is the least at one k-point, among the states within 0.1 eV of the edge.", "The masses are averaged over magnetic domains.", "The moments are held in their order, which a real crystal may have lost at 300 K. Another order, even of nearly the same energy, can halve or double a heavy mass.", "These masses can depend strongly on the U, and with the same U two codes differed by a quarter in one of our tests. Real carriers in such a crystal may hop as small polarons, which are left out.", "The remaining notes are on the crystal's structure and ground state.", "In our tests on oxides, the gap in r²SCAN with a U missed measured ones by 0.5 eV on average, and was about as often too wide as too narrow.", "r²SCAN+U+rVV10 can choose the wrong magnetic order, or give one to a crystal that really has none."], "caution": "Some of these results are doubtful; see the notes after them.", "values": {"electron_mass_mₑ": 1.7, "electron_masses_by_direction_mₑ": {"in the ab plane": 1.5, "along c": 2.5}, "electron_density_of_states_mass_mₑ": 3.8, "effective_density_of_conduction_states_at_300_K_per_cm3": 1.9e+20, "distance_to_the_next_conduction_band_of_its_spin_eV": 0.0, "hole_mass_mₑ": 3.1, "hole_masses_by_direction_mₑ": {"in the ab plane": 2.5, "along c": 5.9}, "hole_density_of_states_mass_mₑ": 7.3, "effective_density_of_valence_states_at_300_K_per_cm3": 4.9e+20, "distance_to_the_next_valence_band_of_its_spin_eV": 0.06}, "structure": {"cell": {"a": 5.148, "c": 4.226}, "sites": [["Co", "1a", 0, 0, 0], ["Pd", "2c", "1/3", "2/3", 0], ["O", "6k", 0.3193, 0, 0.2248]], "relaxed_in": "r²SCAN+U+rVV10 (U = 2.3 eV on Co)", "starting_structure": "a calculated one from the Alexandria database"}, "ground_state": {"method": "r²SCAN+U+rVV10", "program": "dft", "energy_above_hull_meV_per_atom": 100, "magnetic_order": "antiferromagnetic"}, "notes_on_the_results": {"notes": ["The gap of these bands, 1.38 eV, is well under HSE06's, 2.52, but HSE06 can overstate the gaps of such compounds, so either may be the nearer.", "The magnetic cell is twice as large as the crystal's primitive cell. That folds the bands, so the next band can be the same one, brought from another wavevector."], "on_the_method": {"known_error": "We have no test on magnets or on bands as narrow as its holes', whose masses depend strongly on the functional and the U, and whose real carriers often hop as small polarons."}}, "run_times": {"this_property": ["r²SCAN+U+rVV10 single point with band energies, 6 runs (18 atoms, 324 k-points, spin-polarised): from 16 s (bands at 88 k-points) to 68 s (bands at 320 k-points) on 16 vCPUs (AMD EPYC), summing to 4.2 min.", "BoltzTraP2, band interpolation and Boltzmann transport (18 atoms, 16 bands, 607 irreducible k-points): 15 s on 4 vCPUs (AMD EPYC).", "Together these used 67 vCPU-minutes."]}}